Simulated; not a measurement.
{"formula": "BaFe12O19", "space_group": "P6_3/mmc", "property": "the optical frequencies, with the atoms that move in each", "method": {"name": "lattice dynamics at Γ, starting from the crystal as relaxed in HSE06+D3", "program": "our DFT code", "as_run": ["Our DFT code calculated the vibrations at Γ by perturbation theory in HSE06+D3, for the relaxed crystal, in its magnetic order. The force constants come from a coarser k-mesh than usual, on which soft polar vibrations come out too soft."], "in_general": "The harmonic frequencies at the zone centre of the primitive cell are calculated in the ground state's own method and magnetic order, for a metal or an insulator. They leave out the longitudinal shift, anharmonicity and the rest of the zone, so they can't show that a crystal is stable. Against 15 or more crystals' measurements, r²SCAN's and HSE06's highest frequency was typically 2 or 3% off, more if soft. Our DFT code gives the force constants, or VASP the forces on displaced atoms, from which our own scripts take them. The scripts impose the crystal's symmetry and the acoustic sum rule, and find the modes."}, "notes": ["Our DFT code calculated the vibrations at Γ by perturbation theory in HSE06+D3, for the relaxed crystal, in its magnetic order. The force constants come from a coarser k-mesh than usual, on which soft polar vibrations come out too soft."], "caution": "Some of these results are doubtful; see the notes after them.", "values": {"lowest_optical_vibration_at_Γ_in_cm⁻¹": null, "highest_vibration_at_Γ_without_the_longitudinal_shift_in_cm⁻¹": null}, "structure": {"cell": {"a": 5.862, "c": 23}, "sites": [["Ba", "2c", "1/3", "2/3", 0.25], ["Fe", "2a", 0, 0, 0], ["Fe", "2b", 0, 0, 0.25], ["Fe", "4f", "1/3", "2/3", 0.5273], ["Fe", "4f", "1/3", "2/3", 0.6904], ["Fe", "12k", 0.1687, 0.3374, 0.1084], ["O", "4e", 0, 0, 0.1513], ["O", "4f", "1/3", "2/3", 0.0547], ["O", "6h", 0.8182, 0.6364, 0.25], ["O", "12k", 0.1568, 0.3136, 0.552], ["O", "12k", 0.4978, -0.0044, 0.1494]], "relaxed_in": "HSE06+D3", "starting_structure": "a measured one from the Crystallography Open Database"}, "notes_on_the_results": {"notes": ["This tool's values are printed only as calculated, and are too unsure to count as results. It has a soft vibration that may be polar, which may need a finer k-mesh than is used for a cell of this size.", "Optical vibrations at Γ in cm⁻¹, each with the element that has the largest share of its kinetic energy: 32i (89% Fe), 40 (86% Fe), 51 (×2, 71% Fe), 53 (×2, 47% Fe), 91 (×2, 71% Ba), 91 (×2, 75% Fe), 99 (66% Ba), 100 (70% Fe), 104 (×2, 58% Ba), 119 (78% Ba), 121 (83% Fe), 121 (83% Fe), 127 (91% Fe), 127 (91% Fe), 130 (×2, 76% Fe), 135 (×2, 88% Fe), 147 (68% Fe), 169 (×2, 83% Fe), 170 (×2, 66% Fe), 173 (×2, 89% Fe), 174 (×2, 77% Fe), 177 (×2, 77% Fe), 178 (×2, 89% Fe), 185 (92% O), 186 (92% O), 187 (×2, 91% Fe), 188 (×2, 93% Fe), 191 (78% Fe), 200 (85% Fe), 210 (86% Fe), 216 (88% Fe), 216 (×2, 80% Fe), 218 (83% Fe), 219 (×2, 78% Fe), 223 (79% Fe), 230 (×2, 53% Fe), 232 (×2, 76% O), 244 (×2, 54% Fe), 250 (×2, 51% O), 252 (×2, 82% O), 264 (76% Fe), 266 (×2, 67% Fe), 274 (×2, 55% Fe), 280 (100% O), 281 (100% O), 287 (×2, 86% O), 287 (×2, 89% O), 288 (×2, 91% O), 291 (×2, 80% O), 299 (52% O), 302 (×2, 76% Fe), 307 (82% Fe), 322 (74% Fe), 322 (100% O), 322 (100% O), 325 (×2, 69% O), 329 (×2, 76% O), 329 (×2, 70% Fe), 334 (62% O), 339 (87% Fe), 341 (59% Fe), 347 (×2, 71% Fe), 351 (68% Fe), 355 (×2, 95% O), 358 (×2, 94% O), 364 (60% O), 364 (×2, 83% Fe), 365 (57% O), 370 (×2, 87% Fe), 395 (×2, 91% O), 398 (×2, 91% O), 400 (×2, 90% O), 406 (×2, 91% O), 410 (55% O), 421 (63% O), 423 (51% O), 424 (×2, 88% O), 425 (×2, 88% O), 425 (×2, 87% O), 425 (×2, 87% O), 429 (55% Fe), 451 (91% O), 451 (91% O), 452 (91% O), 452 (91% O), 462 (×2, 85% O), 463 (×2, 86% O), 465 (×2, 92% O), 465 (×2, 92% O), 467 (66% O), 477 (75% O), 478 (65% O), 487 (65% O), 501 (85% O), 506 (83% O), 513 (85% O), 522 (93% O), 528 (90% O), 544 (×2, 91% O), 545 (×2, 90% O), 546 (×2, 92% O), 547 (×2, 90% O), 555 (×2, 85% O), 556 (×2, 87% O), 557 (×2, 86% O), 559 (×2, 88% O), 586 (×2, 80% O), 586 (×2, 80% O), 618 (86% O), 625 (×2, 95% O), 627 (×2, 96% O), 627 (×2, 96% O), 629 (×2, 97% O), 635 (89% O), 635 (89% O), 692 (85% O), 693 (98% O), 693 (93% O), 709 (90% O), 713 (92% O), 714 (93% O), 716 (93% O), 720 (99% O), 722 (98% O), 749 (99% O), 749 (99% O). In a polar crystal these are the transverse frequencies.", "The lowest frequency is too near zero to tell whether the crystal would distort, since for such a vibration a real one under 60 cm⁻¹ can't be told from an imaginary one.", "By site, the lowest vibration's kinetic energy is 88% Fe2.", "With an imaginary vibration, no element's frequency in step with its copies is given, nor the root mean square of all."], "on_the_method": {"caveats": ["D3's coefficients change steeply with this crystal's size, which may have given it a false cell, energy, modulus or magnetic order."]}}, "run_times": {"this_calculation": ["Our DFT code, HSE06+D3 DFPT Γ-point phonons with their ground state (64 atoms, 9 k-points, spin-polarised): 2.9 h on 32 vCPUs (AMD EPYC)."]}}